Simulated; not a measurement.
{"reaction": "HfCp2(OiPr)2 → HfCp2H(OiPr) + Me2CO", "what": "β-Hydride elimination from OiPr in bis(cyclopentadienyl)diisopropoxohafnium, in the gas", "ligands": {"Cp": "cyclopentadienyl", "OiPr": "isopropoxo"}, "about": "Each species is calculated as one uncharged molecule in vacuum, in its lowest form found, whatever its form in a real solid, liquid or vapour. Molecules are chosen to fill series, and some have never been made.", "series": ["β-Hydride elimination from OiPr in MCp2(OiPr)2, in the gas", "β-Hydride elimination from X in HfCp2X2, in the gas"], "method": {"program": "The DFT code, in Gaussian basis sets, with all electrons and scalar relativity (X2C).", "structures": "Shapes, conformers and spins were searched with the learned potential OrbMol-v2. The lowest few of each spin were then relaxed in PBE0-D3(BJ), which also gave the harmonic vibrations. That used x2c-TZVPPall on C and H, and the energies' basis on other atoms.", "energies": "Single points on those structures, each with a search for lower electronic states, in x2c-TZVPPall (quadruple zeta from K on) with added diffuse functions, and with no counterpoise correction. Open shells are unrestricted, and so is a singlet where that lowers it. Each species has the spin that is lowest in ωB97M-V, which is the main method. ωB97M(2) is a double hybrid.", "thermal_terms": "An ideal gas at 1 bar, of rigid rotors with PBE0-D3(BJ)'s unscaled harmonic vibrations. The entropy of modes under about 100 cm⁻¹ is damped by Grimme's formula. Only one conformer counts, so entropies and free energies of floppy molecules are rough. All the methods share these terms, and the spin–orbit shift.", "charges_and_bond_orders": "Intrinsic charges and spin populations come from the DFT code's own form of intrinsic atomic orbitals, and bond orders are Wiberg–Mayer indices in similar orbitals.", "spin_orbit_coupling": "Its shift is that of self-consistent two-component PBE0, in a triple-zeta basis with spin–orbit core potentials on heavy atoms. A light degenerate radical has its first-order lowering instead, and a free F, Cl or Br atom has its hydride's shift plus that lowering (an atom's from the DFT code's built-in PBE atom)."}, "check_against_measurements": "This kind of step is unchecked, as the check had no such case. On 16 measured enthalpies of reductive elimination (of H2, CH4, SiH4 or a halogen, mostly from groups 13 and 14), ωB97M-V is off by a mean of 11 kJ/mol (3.7%), and passes the marks that were set beforehand.", "check_of_the_search": "Of 139 random reactions that were searched again, with 2.5 times the effort and other random starts, 0 of 263 species and 2 of 32 saddles came out over 4 kJ/mol lower. The largest fall in a barrier was 41 kJ/mol (13%). The reaction enthalpies moved by a mean of 0.1 kJ/mol (0.04%). That leaves out 1 whose repeat hadn't ended.", "products_less_reactants": {"enthalpy_at_298_K_kJ_per_mol": {"ωB97M-V": 175.2, "PBE0-D3(BJ)": 173.9, "r²SCAN-D4": 175.6, "ωB97M(2)": 175.6}, "agreement": "The 4 values agree on its sign. They span 2 kJ/mol, or 1% of ωB97M-V's.", "its_parts_kJ_per_mol": {"ωB97M-V electronic energy": 193.0, "spin–orbit shift": -0.1, "PBE0-D3(BJ) zero-point energy": -18.9, "heating to 298 K": 1.2}, "PBE0-D3(BJ)_entropy_at_298_K_J_per_mol_K": 200, "ωB97M-V_Gibbs_energy_at_1_bar_kJ_per_mol": {"298 K": 116, "500 K": 74, "700 K": 33}, "D3(BJ)_dispersion's_part_of_PBE0's_value_kJ_per_mol": 22.0}, "barrier": {"path": "One step, in the reactant's spin, in which a hydrogen moves from the ligand's β carbon to the centre, through a four-membered ring. No other mechanism was searched, and one may be faster.", "search": "It's the lowest found in 48 tries with the learned potential OrbMol-v2, refined in PBE0-D3(BJ). It was followed downhill to both sides in PBE0-D3(BJ) too.", "check_against_measurements": "This reaction counts as unchecked, as the check had too few cases like it. A check on 9 measured activation energies (of β-hydride elimination from alkyls of B, Al and Ga, and of the decay of SiH4, Si2H6 and GeH4) missed its marks, as only 5 gave a saddle in PBE0. With ωB97M-V added for such saddles, 9 of the same cases give one, and ωB97M-V is off by a mean of 10 kJ/mol (6.3%), and most on Si2H6, whose saddle lies under its products. Its changes between like molecules are 83% off, and too few are clear for a verdict.", "from_the_separate_reactants_to_the_saddle_without_tunnelling": {"enthalpy_at_298_K_kJ_per_mol": {"ωB97M-V": 210.6, "PBE0-D3(BJ)": 205.8, "r²SCAN-D4": 202.6, "ωB97M(2)": 209.8}, "agreement": "The 4 values agree on its sign. They span 8 kJ/mol, or 4% of ωB97M-V's.", "its_parts_kJ_per_mol": {"ωB97M-V electronic energy": 224.9, "spin–orbit shift": -0.1, "PBE0-D3(BJ) zero-point energy": -12.7, "heating to 298 K": -1.6}, "PBE0-D3(BJ)_entropy_at_298_K_J_per_mol_K": -9, "ωB97M-V_Gibbs_energy_at_1_bar_kJ_per_mol": {"298 K": 213, "500 K": 214, "700 K": 214}, "D3(BJ)_dispersion's_part_of_PBE0's_value_kJ_per_mol": -7.2}, "saddle_in_PBE0-D3(BJ)": {"imaginary_wavenumber_cm⁻¹": 240, "breaking": [{"bond": "C–H", "length_Å": 1.734, "order": 0.22}, {"bond": "Hf–O", "length_Å": 2.761, "order": 0.17}], "forming": [{"bond": "Hf–H", "length_Å": 1.888, "order": 0.53}], "moving_hydrogen's_intrinsic_charge_e": -0.22, "centre's_intrinsic_charge_e": 1.28, "atoms_Å": "Hf 0.000 0.000 0.000; C 0.758 2.050 -1.225; C -0.647 2.109 -1.207; C -1.141 1.050 -2.002; C -0.034 0.346 -2.516; C 1.139 0.957 -2.033; H 1.430 2.694 -0.681; H -1.243 2.840 -0.684; H -2.178 0.815 -2.182; H -0.082 -0.517 -3.160; H 2.151 0.632 -2.211; C -2.100 -0.941 1.040; C -1.077 -1.111 2.006; C -0.652 0.160 2.417; C -1.394 1.126 1.698; C -2.312 0.438 0.872; H -2.637 -1.730 0.539; H -0.653 -2.048 2.323; H 0.136 0.365 3.123; H -1.305 2.196 1.802; H -3.032 0.893 0.210; C -0.533 -3.871 -0.446; C 0.583 -2.851 -0.449; C 1.421 -2.820 -1.709; O 1.075 -2.466 0.624; H -1.113 -3.853 -1.367; H -0.069 -4.858 -0.348; H -1.185 -3.719 0.412; H -0.480 -1.569 -0.934; H 2.039 -3.723 -1.704; H 2.085 -1.958 -1.704; H 0.815 -2.825 -2.614; C 3.018 1.107 2.583; C 2.650 -0.114 1.757; C 3.883 -0.793 1.188; O 1.808 0.270 0.711; H 3.653 0.833 3.428; H 2.124 1.600 2.969; H 3.558 1.827 1.964; H 2.136 -0.841 2.401; H 4.564 -1.099 1.985; H 3.585 -1.676 0.623; H 4.414 -0.106 0.524"}}, "rates": {"method": "Transition-state theory for this one path, with no tunnelling or recrossing. It's capped where the step or its reverse would outrun the collisions of hard spheres 5 Å across. It's the forward rate alone, in the high-pressure limit, so a small molecule at a reactor's pressure can be far slower, and a surface far faster. The rates aren't checked against measurements, and an error of 10 kJ/mol changes one 8-fold at 300 °C. The methods share their entropies, whose error can be tenfold too, and isn't in the spread.", "200 °C": {"log10_of_the_rate_per_s": {"ωB97M-V": -10.6, "PBE0-D3(BJ)": -10.1, "r²SCAN-D4": -9.7, "ωB97M(2)": -10.5}, "spread_across_methods_in_powers_of_ten": 0.9, "in_ωB97M-V": {"set_by": "the saddle", "ΔH_kJ_per_mol": 210, "log10_of_the_prefactor_of_exp(−ΔH/RT)_per_s": 12.6}}, "300 °C": {"log10_of_the_rate_per_s": {"ωB97M-V": -6.4, "PBE0-D3(BJ)": -6.0, "r²SCAN-D4": -5.7, "ωB97M(2)": -6.4}, "spread_across_methods_in_powers_of_ten": 0.7, "in_ωB97M-V": {"set_by": "the saddle", "ΔH_kJ_per_mol": 210, "log10_of_the_prefactor_of_exp(−ΔH/RT)_per_s": 12.7}}, "400 °C": {"log10_of_the_rate_per_s": {"ωB97M-V": -3.5, "PBE0-D3(BJ)": -3.1, "r²SCAN-D4": -2.9, "ωB97M(2)": -3.4}, "spread_across_methods_in_powers_of_ten": 0.6, "in_ωB97M-V": {"set_by": "the saddle", "ΔH_kJ_per_mol": 210, "log10_of_the_prefactor_of_exp(−ΔH/RT)_per_s": 12.8}}}, "species": [{"species": "HfCp2(OiPr)2", "name": "bis(cyclopentadienyl)diisopropoxohafnium", "formula": "C16H24HfO2", "spin": "singlet", "starts_relaxed": {"by the learned potential": 48, "by DFT, until clearly higher": 2}, "in_PBE0-D3(BJ)": {"bonds_to_the_centre": [{"ligand": "Cp", "count": 2, "binds": "by 5 of its 5 possible donor atoms", "distances_Å": {"Hf–C": [2.523, 2.541, 2.542, 2.546, 2.547]}, "sum_of_those_bonds'_orders": 1.11, "ligand's_intrinsic_charge_e": -0.33}, {"ligand": "OiPr", "count": 2, "distances_Å": {"Hf–O": 1.95}, "bond_order": 0.94, "relaxed_force_constant_N_per_m": 272, "ligand's_intrinsic_charge_e": -0.38}], "angles_degrees": {"Cp–Hf–Cp": [128], "Cp–Hf–O": [106, 107], "O–Hf–O": [101]}, "centre's_charge_e": {"intrinsic": 1.42, "Bader": 2.43}, "dipole_moment_D": 0.62, "highest_filled_level_eV": -6.33, "orbital_gap_eV": 6.07, "zero_point_energy_kJ_per_mol": 957.1, "entropy_at_298_K_J_per_mol_K": 631, "strongest_harmonic_infrared_bands_[cm⁻¹,km/mol]": [[816, 368], [1042, 170], [1200, 319], [1218, 279], [3125, 141]], "atoms_Å": "Hf 0.000 0.000 0.000; C -0.180 2.316 -0.985; C -1.300 1.603 -1.482; C -0.828 0.593 -2.334; C 0.584 0.683 -2.378; C 0.976 1.757 -1.563; H -0.208 3.157 -0.310; H -2.333 1.797 -1.240; H -1.433 -0.141 -2.844; H 1.244 0.030 -2.929; H 1.991 2.050 -1.352; C -1.586 -1.186 1.602; C -0.490 -0.768 2.374; C -0.497 0.647 2.412; C -1.588 1.097 1.653; C -2.255 -0.039 1.131; H -1.824 -2.205 1.345; H 0.238 -1.412 2.842; H 0.227 1.271 2.914; H -1.865 2.126 1.488; H -3.137 -0.031 0.510; C -0.709 -3.844 -1.751; C 0.228 -2.651 -1.795; C 1.685 -3.077 -1.786; O -0.032 -1.814 -0.715; H -0.552 -4.501 -2.609; H -0.538 -4.420 -0.839; H -1.749 -3.511 -1.756; H 0.039 -2.103 -2.733; H 1.904 -3.641 -0.876; H 2.338 -2.203 -1.803; H 1.917 -3.705 -2.649; C 3.891 0.873 1.558; C 2.770 -0.148 1.617; C 3.292 -1.568 1.492; O 1.850 0.112 0.606; H 4.611 0.715 2.365; H 3.490 1.884 1.647; H 4.417 0.796 0.604; H 2.271 -0.052 2.595; H 3.989 -1.803 2.301; H 2.467 -2.282 1.522; H 3.811 -1.694 0.539"}}, {"species": "HfCp2H(OiPr)", "name": "bis(cyclopentadienyl)hydrido(isopropoxo)hafnium", "formula": "C13H18HfO", "spin": "singlet", "starts_relaxed": {"by the learned potential": 32, "by DFT, until clearly higher": 2}, "in_PBE0-D3(BJ)": {"bonds_to_the_centre": [{"ligand": "Cp", "count": 1, "binds": "by 5 of its 5 possible donor atoms", "distances_Å": {"Hf–C": [2.488, 2.509, 2.516, 2.531, 2.533]}, "sum_of_those_bonds'_orders": 1.17, "ligand's_intrinsic_charge_e": -0.3}, {"ligand": "Cp", "count": 1, "binds": "by 5 of its 5 possible donor atoms", "distances_Å": {"Hf–C": [2.491, 2.499, 2.503, 2.513, 2.514]}, "sum_of_those_bonds'_orders": 1.2, "ligand's_intrinsic_charge_e": -0.29}, {"ligand": "H", "count": 1, "distances_Å": {"Hf–H": 1.829}, "bond_order": 0.82, "relaxed_force_constant_N_per_m": 166, "ligand's_intrinsic_charge_e": -0.27}, {"ligand": "OiPr", "count": 1, "distances_Å": {"Hf–O": 1.928}, "bond_order": 1.03, "relaxed_force_constant_N_per_m": 316, "ligand's_intrinsic_charge_e": -0.33}], "angles_degrees": {"Cp–Hf–Cp": [132], "Cp–Hf–H": [100], "Cp–Hf–O": [109, 110], "H–Hf–O": [99]}, "centre's_charge_e": {"intrinsic": 1.18, "Bader": 2.23}, "dipole_moment_D": 1.75, "highest_filled_level_eV": -6.48, "orbital_gap_eV": 6.0, "zero_point_energy_kJ_per_mol": 718.7, "entropy_at_298_K_J_per_mol_K": 535, "strongest_harmonic_infrared_bands_[cm⁻¹,km/mol]": [[817, 277], [1051, 129], [1212, 369], [1692, 185], [3127, 75]], "atoms_Å": "Hf 0.000 0.000 0.000; C -1.316 2.156 0.158; C -0.994 1.996 -1.200; C 0.413 2.096 -1.330; C 0.954 2.320 -0.055; C -0.108 2.326 0.877; H -2.306 2.132 0.583; H -1.690 1.824 -2.005; H 0.971 1.980 -2.246; H 2.003 2.403 0.181; H -0.017 2.495 1.939; C -0.274 -2.286 1.006; C -1.535 -1.931 0.485; C -2.016 -0.832 1.228; C -1.048 -0.505 2.203; C 0.028 -1.407 2.065; H 0.366 -3.070 0.631; H -2.041 -2.412 -0.334; H -2.957 -0.329 1.073; H -1.124 0.283 2.935; H 0.933 -1.410 2.655; H -0.695 -0.614 -1.577; C 4.121 -0.558 0.410; C 2.927 -1.368 -0.061; C 3.224 -2.129 -1.339; O 1.837 -0.526 -0.262; H 4.403 0.170 -0.355; H 3.878 -0.016 1.325; H 4.979 -1.203 0.607; H 2.674 -2.098 0.725; H 2.346 -2.693 -1.658; H 4.054 -2.823 -1.197; H 3.485 -1.430 -2.137"}}, {"species": "Me2CO", "name": "acetone", "formula": "C3H6O", "smiles": "CC(C)=O", "spin": "singlet"}], "run_times": ["search over shapes, conformers and spins, with the learned potential OrbMol-v2, 3 runs (10 to 43 atoms): 17 to 816 s each on 4 vCPUs (AMD EPYC, Intel Xeon).", "PBE0-D3(BJ) relaxations and vibrations, in the DFT code (43 atoms): 1,003 s on 32 vCPUs (Intel Xeon).", "single points in four functionals, with PBE0's charges and bond orders, in the DFT code, 2 runs (43 atoms): 252 to 369 s each on 32 vCPUs (AMD EPYC).", "PBE0-D3(BJ) relaxations and vibrations, in the DFT code (33 atoms): 644 s on 16 vCPUs (AMD EPYC).", "single points in four functionals, with PBE0's charges and bond orders, in the DFT code (33 atoms): 301 s on 16 vCPUs (AMD EPYC).", "PBE0-D3(BJ) relaxations and vibrations, in the DFT code (10 atoms): 15 s on 4 vCPUs (AMD EPYC).", "single points in four functionals, with PBE0's charges and bond orders, in the DFT code (10 atoms): 29 s on 4 vCPUs (AMD EPYC).", "PBE0 single points without and with spin–orbit coupling, in the DFT code, 3 runs (33 to 43 atoms): 34 to 157 s each on 16 vCPUs (AMD EPYC, Intel Xeon).", "PBE0 single points without and with spin–orbit coupling, in the DFT code (10 atoms): 5 s on 4 vCPUs (AMD EPYC).", "search for the saddle point, with the learned potential OrbMol-v2 (43 atoms): 2,308 s on 4 vCPUs (AMD EPYC).", "PBE0-D3(BJ) saddle search and vibrations, in the DFT code (43 atoms): 1,441 s on 32 vCPUs (AMD EPYC)."]}